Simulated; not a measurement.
{"formula": "Ir2Ga", "space_group": "C2/m", "property": "relaxed structure and formation energy", "method": {"name": "r²SCAN", "program": "our DFT code", "known_error": "On alloys and other crystals with few anions or none in our tests, it missed measured formation enthalpies by 0.05 eV per atom and volumes by 1.5% on average. Its competing phases and elements may have used any of our builds. Put on one zero, their energies agreed within 0.13 meV per atom in nine of ten, but about one magnetic run in fifty ended in another state."}, "notes": ["A learned potential took the relaxation's first steps, and DFT finished it. No distortion of lower symmetry was looked for, except any that an order of spins or orbitals brings, so the crystal may be unstable against one.", "The values with spin–orbit coupling rest on a further run, with no atom moved. All the others leave it out. In our tests on six compounds, our DFT code and VASP differed by 0.01 eV per atom on average in the coupling's effect on the formation energy.", "The hull is built from a list of measured and predicted phases of these elements, in the same method. Most of those were relaxed by a learned potential and then loosely by DFT, which in a few left the potential's cell as it was.", "In our tests the cohesive energies of 22 transition metals missed by 0.4 eV per atom on average, and a compound carries its elements' errors in proportion.", "The states at the Fermi level are averaged over about 0.1 eV.", "A label such as Ir1 counts that element's sites, in the structure's order.", "The formation energy is relative to fcc Ir and α-Ga."], "values": {"formation_energy_eV_per_atom": -0.247, "energy_above_hull_meV_per_atom": 47, "cohesive_energy_eV_per_atom": 5.94, "band_gap_eV": 0.0, "states_at_fermi_level_per_eV_per_atom": 0.55, "unenhanced_sommerfeld_coefficient_mJ_per_K2_per_mol_of_atoms": 1.29, "density_g_per_cm3": 17.68, "volume_Å3_per_atom": 14.22, "magnetic_order": "none", "formation_energy_with_spin_orbit_eV_per_atom": -0.233, "band_gap_with_spin_orbit_eV": 0.0, "states_at_fermi_level_with_spin_orbit_per_eV_per_atom": 0.59, "dimensions_of_bonding": 3, "is_polar": false, "nearest_neighbours_Å": {"Ir–Ga": 2.55}, "neighbours": {"Ir1": "4 Ga at 2.58 Å and 8 Ir (4 at 2.70, 2 at 2.79 and 2 at 2.80 Å) [cuboctahedron]", "Ir2": "2 Ga at 2.70 Å and 10 Ir (4 at 2.70, 4 at 2.73 and 2 at 2.80 Å) [cuboctahedron]", "Ir3": "5 Ga (1 at 2.55, 2 at 2.66 and 2 at 2.76 Å) and 7 Ir at 2.73 to 2.80 Å [anticuboctahedron]", "Ga": "8 Ir at 2.55 to 2.76 Å and 4 Ga (2 at 2.80 and 2 at 2.99 Å) [anticuboctahedron]"}, "lowest_mixture_of_other_formulas": [{"formula": "IrGa", "space_group": "C2/m", "share_of_atoms": 0.667, "formation_energy_eV_per_atom": -0.441, "structure_is_by_analogy": true}, {"formula": "Ir", "share_of_atoms": 0.333}], "energy_above_that_mixture_meV_per_atom": 47}, "structure": {"cell": {"a": 13.17, "b": 2.801, "c": 4.626, "beta": 91.35}, "sites": [["Ir", "2a", 0, 0, 0], ["Ir", "2d", 0, 0.5, 0.5], ["Ir", "4i", 0.1711, 0, 0.3685], ["Ga", "4i", 0.3419, 0, 0.1195]], "relaxed_in": "r²SCAN", "before_relaxation": {"source": "a calculated one from the Alexandria database", "space_group": "C2/m", "cell": {"a": 13.3, "b": 2.828, "c": 4.664, "beta": 91.35}, "sites": [["Ir", "2a", 0, 0, 0], ["Ir", "2d", 0, 0.5, 0.5], ["Ir", "4i", 0.1706, 0, 0.3703], ["Ga", "4i", 0.3415, 0, 0.1193]]}}, "notes_on_the_results": {"notes": ["Another structure of this formula, one from Alexandria in space group P2/m, lies 15 meV per atom below the crystal. That structure has a formation energy of −0.262 eV per atom and 14.0 Å³ per atom, and is listed with 6 atoms in its primitive cell. On its own mesh of k-points, that structure's gap is zero in r²SCAN.", "The IrGa in the mixture lies 11 meV per atom below a measured form, which is in space group Pm-3m (COD 1523837).", "No lower state came from starting with parallel or opposed spins."]}, "run_times": {"relaxation_and_ground_state": ["The learned potential PET-MAD, first guess at the structure, which DFT may not use (6 atoms): 13 s on 4 vCPUs (AMD EPYC).", "Our DFT code, r²SCAN single point, 10 runs (6 atoms): from 7 s (392 k-points, light settings) to 23 s (972 k-points) on 4 vCPUs, summing to 2.3 min.", "Our DFT code, r²SCAN single point, 4 runs (12 atoms, spin-polarised, light settings): from 7 s (196 k-points) to 18 s (240 k-points) on 16 vCPUs (AMD EPYC), summing to 47 s.", "Our DFT code, r²SCAN relaxation, 2 runs (6 atoms): 10 s (450 k-points, 5 steps) and 13 s (972 k-points, 4 steps) on 16 vCPUs (AMD EPYC).", "Our DFT code, r²SCAN single point with band energies (6 atoms, 540 k-points, bands at 614 k-points): 13 s on 16 vCPUs (AMD EPYC).", "Our DFT code, r²SCAN single point with density of states (6 atoms, 240 k-points, 1,920-point k-mesh for the density of states): 11 s on 16 vCPUs (AMD EPYC).", "Our DFT code, r²SCAN+SOC single point with density of states (6 atoms, 240 k-points, 1,920-point k-mesh for the density of states): 30 s on 16 vCPUs (AMD EPYC).", "Together these used 43 vCPU-minutes."]}}